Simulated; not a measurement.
{"formula": "Co2SbTe2", "space_group": "P6_3/mmc", "property": "Mössbauer parameters", "of": {"nucleus": "121Sb"}, "method": {"name": "r²SCAN+rVV10", "program": "dft", "known_error": "In our tests its isomer shifts missed 16 measured ones by 0.5 mm/s on average, and its quadrupole couplings missed 83 measured ones of various elements, three of them Sb's, by 10% in the median."}, "notes": ["The parameters are for atoms at rest. Velocities are for the γ ray of 37.13 keV. The coupling is eQVzz, for the ground level's tabulated quadrupole moment Q of −543 mb (Stone, IAEA, INDC(NDS)-0833, 2021).", "The isomer shift is against InSb, from the density at the nucleus by a straight line that is fitted to the measured shifts of 16 sites. In our tests that line put InSb itself at +0.47 mm/s, and not at zero. How well it ranks similar crystals hasn't been tested.", "Spin–orbit coupling is left out, which can move the gradients at and beside Sb and Te. In our tests it moved some heavy elements' by next to nothing, and Bi's in Bi₂Se₃ by over half.", "The remaining notes are on the crystal's structure and ground state.", "r²SCAN puts the magnetic metals Cr, Fe and Co too low in energy beside many of their compounds, so this crystal's energy above the hull may be too high."], "structure": {"cell": {"a": 3.796, "c": 16.189}, "sites": [["Co", "4e", 0, 0, 0.1695], ["Sb", "2c", "1/3", "2/3", 0.25], ["Te", "4f", "1/3", "2/3", 0.5897]], "relaxed_in": "r²SCAN+rVV10", "starting_structure": "a calculated one, made by putting other elements into a structure from the Materials Project or the Crystallography Open Database and relaxing it with the learned potential PET-OMat"}, "values": {"sites": {"Sb": {"isomer_shift_mm_per_s": 0.8, "quadrupole_coupling_mm_per_s": -7.15, "Vzz_1e21_V_per_m2": 16.3, "asymmetry": 0, "Vzz_axis": "along c"}}}, "ground_state": {"method": "r²SCAN+rVV10", "program": "dft", "energy_above_hull_meV_per_atom": 69, "magnetic_order": "none"}, "notes_on_the_results": {"notes": ["By Löwdin's projections, Sb's valence shell holds 1.67 s and 3.44 p electrons, of which the p orbital along the axis of Vzz holds 1.06 electrons, and the two across it 1.19 each on average. These counts move charge from anions to cations, so they compare only between sites with like neighbours, and to about 0.03 electron. In our tests an imbalance of under 0.2 electron followed the gradient poorly. In a few test crystals an s electron was worth about −19 mm/s of shift, and a p electron +1."]}, "run_times": {"this_property": ["r²SCAN+rVV10 single point with electric field gradients, 2 runs (10 atoms): 11 s (1,156 k-points) and 16 s (2,420 k-points) on 16 vCPUs (AMD EPYC).", "r²SCAN+rVV10 single point (10 atoms, 507 k-points): 32 s on 4 vCPUs (AMD EPYC).", "Together these used 9.3 vCPU-minutes."]}}